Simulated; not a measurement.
{"series": "O between two crystals of WSi2(110)", "what_changes": "its amount", "about": "These values are gathered from the members' own records, and the series may have further members that aren't given here. A pair of members is compared in the methods that have both. The methods disagree on it if two put it in opposite orders, each by more than any stated margin, and it's otherwise too close to tell if one is within that margin. Signs are counted likewise. A percentage is null where the mean size is within the margin. Agreement between methods doesn't show that they're right.", "quantities": [{"quantity": "the specific resistance at 300 K, in fΩ m²", "methods_and_checks": ["Landauer transmission at zero bias between perfect leads, by plane-wave DFT, with every method on one structure. The value is 1/G − (1/G₁ + 1/G₂)/2, where G₁ and G₂ are the ballistic conductances of the two leads alone. A join with foreign atoms is in the lowest form that was found with the conductors' faces free to rearrange, and not as a process would leave it. Leads of one conductor are aligned or twinned, so their clean join has no ordinary grain boundary and little or no resistance, whereas two conductors' has its own. Its values can differ twofold between nearly tied forms, or between repeats. This method missed its lab check. On sharp joins of 27 pairs of elemental metals, the main method differed from the resistances measured in cold, mostly sputtered multilayers by a factor of 1.8 on average, with 16 too high, and several off by over threefold. A magnet counted by a quarter of the sum of its two spins' resistances. Without the 4 pairs that mix most in those samples the mean factor was 1.6. Where two pairs' measurements differ by over 75%, it ordered them rightly 83% of the time. Through a layer of h-BN it was many orders of magnitude under the one measurement, whose transferred sheet may not have been in clean contact. We found no usable measurement for a conducting liner, a residue or a compound's join."], "members": [{"member": "about 3 O atoms per nm²", "note": "It has 2.8 per nm². From the bottom up, the repeat's layers of atoms around the O are 8 Si + 4 W / 6 Si + 4 W + 1 O / 1 Si / 7 Si + 3 W + 1 O / 8 Si + 4 W, with 2.2, 0.7, 1.5 and 2.2 Å between their mean heights. The plane there that the fewest bonds between the leads' atoms cross has 83% as many as in the lower crystal, counting a bond as fading from 2.69 to 3.0 Å. In r²SCAN, PBEsol, LAK and PBEsol+SOC: a crystal has few channels. Other forms, in r²SCAN: 12.3 (0.03 J/m² higher) and 2.07 (0.04 J/m² higher).", "r²SCAN": 12.9, "PBEsol": 11.5, "LAK": 14.0, "PBEsol+SOC": 11.0}, {"member": "about 7.5 O atoms per nm²", "note": "It has 7.1 per nm². From the bottom up, the repeat's layers of atoms around the O are 8 Si + 4 W / 8 Si + 4 W / 6 Si + 5 O + 3 W (over 1.0 Å) / 8 Si + 4 W, with 2.3, 2.4 and 2.5 Å between their mean heights. The plane there that the fewest bonds between the leads' atoms cross has 44% as many as in the lower crystal, counting a bond as fading from 2.69 to 3.0 Å. In r²SCAN, PBEsol, LAK and PBEsol+SOC: a crystal has few channels. In PBEsol+SOC: the sum over k-points may be over 5% off. Other forms, in r²SCAN: 19.9 (0.11 J/m² higher) and 15.1 (0.11 J/m² higher).", "r²SCAN": 12.0, "PBEsol": 11.5, "LAK": 12.1, "PBEsol+SOC": 11.1}, {"member": "about 15 O atoms per nm²", "note": "It has 15.5 per nm². From the bottom up, the repeat's layers of atoms around the O are 7 Si + 4 W / 1 W / 11 O + 8 Si + 1 W (over 1.8 Å) / 1 W / 7 Si + 4 W, with 0.8, 2.4, 2.5 and 0.6 Å between their mean heights. The plane there that the fewest bonds between the leads' atoms cross has 14% as many as in the lower crystal, counting a bond as fading from 2.69 to 3.0 Å. In r²SCAN, PBEsol, LAK and PBEsol+SOC: a crystal has few channels. In PBEsol+SOC: the sum over k-points may be over 5% off. Other forms, in r²SCAN: 334 (0.02 J/m² higher, and with moments of up to 0.8 μB) and 351 (0.04 J/m² higher, and with moments of up to 0.6 μB).", "r²SCAN": 93.5, "PBEsol": 68.1, "LAK": 98.5, "PBEsol+SOC": 60.6}], "agreement": {"margin": 0.02, "all methods": {"on_each_member's_sign": {"agree": 3, "disagree": 0}, "on_each_pair's_order": {"agree": 2, "disagree": 1}}, "PBEsol against r²SCAN": {"on_each_member's_sign": {"agree": 3, "disagree": 0}, "on_each_pair's_order": {"agree": 2, "disagree": 0, "too_close_to_tell": 1}, "mean_difference": -9.1, "mean_absolute_difference_as_percent_of_the_mean_size": 23.1, "mean_absolute_difference_in_changes_between_members_as_percent_of_their_mean_size": 30.6}, "LAK against r²SCAN": {"on_each_member's_sign": {"agree": 3, "disagree": 0}, "on_each_pair's_order": {"agree": 3, "disagree": 0}, "mean_difference": 2.07, "mean_absolute_difference_as_percent_of_the_mean_size": 5.2, "mean_absolute_difference_in_changes_between_members_as_percent_of_their_mean_size": 6.0}, "PBEsol+SOC against r²SCAN": {"on_each_member's_sign": {"agree": 3, "disagree": 0}, "on_each_pair's_order": {"agree": 2, "disagree": 1}, "mean_difference": -11.9, "mean_absolute_difference_as_percent_of_the_mean_size": 30.2, "mean_absolute_difference_in_changes_between_members_as_percent_of_their_mean_size": 39.3}}}, {"quantity": "the least work of separation that was found, with the foreign atoms free to take either face, in J/m²", "methods_and_checks": ["Plane-wave DFT, at 0 K, with the other methods as single points. A join with foreign atoms is in the lowest form that was found with the conductors' faces free to rearrange, and not as a process would leave it. Leads of one conductor are aligned or twinned, so their clean join has no ordinary grain boundary and little or no resistance, whereas two conductors' has its own. Its values can differ twofold between nearly tied forms, or between repeats. The work of separation is the least that was found for a cut at the join, with the foreign atoms free to take any place on either face, so a fast crack may need more. The leads' atoms only relax after each such move, though that can rebuild a face. None comes from or goes to the bulk on parting, so the faces keep any vacancies of the join. Works of adhesion missed our lab check, on 12 similar pairs, nearly all with Cu. Clean cells at 0 K differed from the measurements, most of which were made hot, by 99% of their size on average (10 too high)."], "members": [{"member": "about 3 O atoms per nm²", "note": "It has 2.8 per nm². From the bottom up, the repeat's layers of atoms around the O are 8 Si + 4 W / 6 Si + 4 W + 1 O / 1 Si / 7 Si + 3 W + 1 O / 8 Si + 4 W, with 2.2, 0.7, 1.5 and 2.2 Å between their mean heights. The plane there that the fewest bonds between the leads' atoms cross has 83% as many as in the lower crystal, counting a bond as fading from 2.69 to 3.0 Å.", "r²SCAN": 3.38, "PBEsol": 3.68, "RPBE": 2.82}, {"member": "about 7.5 O atoms per nm²", "note": "It has 7.1 per nm². From the bottom up, the repeat's layers of atoms around the O are 8 Si + 4 W / 8 Si + 4 W / 6 Si + 5 O + 3 W (over 1.0 Å) / 8 Si + 4 W, with 2.3, 2.4 and 2.5 Å between their mean heights. The plane there that the fewest bonds between the leads' atoms cross has 44% as many as in the lower crystal, counting a bond as fading from 2.69 to 3.0 Å.", "r²SCAN": 2.12, "PBEsol": 2.39, "RPBE": 1.55}, {"member": "about 15 O atoms per nm²", "note": "It has 15.5 per nm². From the bottom up, the repeat's layers of atoms around the O are 7 Si + 4 W / 1 W / 11 O + 8 Si + 1 W (over 1.8 Å) / 1 W / 7 Si + 4 W, with 0.8, 2.4, 2.5 and 0.6 Å between their mean heights. The plane there that the fewest bonds between the leads' atoms cross has 14% as many as in the lower crystal, counting a bond as fading from 2.69 to 3.0 Å. On parting, 7 Si of the leads moved by over 1 Å (up to 2.5), and the work includes whatever that rebuilding gains.", "r²SCAN": 1.75, "PBEsol": 1.88, "RPBE": 1.08}], "agreement": {"margin": 0.05, "all methods": {"on_each_member's_sign": {"agree": 3, "disagree": 0}, "on_each_pair's_order": {"agree": 3, "disagree": 0}}, "PBEsol against r²SCAN": {"on_each_member's_sign": {"agree": 3, "disagree": 0}, "on_each_pair's_order": {"agree": 3, "disagree": 0}, "mean_difference": 0.233, "mean_absolute_difference_as_percent_of_the_mean_size": 9.7, "mean_absolute_difference_in_changes_between_members_as_percent_of_their_mean_size": 10.4}, "RPBE against r²SCAN": {"on_each_member's_sign": {"agree": 3, "disagree": 0}, "on_each_pair's_order": {"agree": 3, "disagree": 0}, "mean_difference": -0.6, "mean_absolute_difference_as_percent_of_the_mean_size": 24.8, "mean_absolute_difference_in_changes_between_members_as_percent_of_their_mean_size": 6.7}}}]}